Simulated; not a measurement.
{"what": "the N 1s XPS line at a defect", "defect": "a vacancy of Ti", "place": "4.3 Å inside the electrode from interface 1", "stack": "monoclinic ZrO₂(010) between TiN(001) electrodes with 5.5 more O per nm²", "series": ["XPS lines: A vacancy of Ti, in a stack of monoclinic ZrO₂(010) between TiN(001) electrodes with 5.5 more O per nm², by its depth"], "model": "The clean cell has 300 atoms and an area of 108 Å², with sides of 10.7 and 10.8 Å. It repeats the electrode and the oxide with no vacuum, so it's a shorted capacitor with two interfaces, whose outer planes of metal are 22.0 Å apart. The electrode is 5 atomic planes of rock-salt TiN(001). It's strained by +3.3% and −2.3% in the plane, to fit the oxide, which has r²SCAN's lattice. The oxide has 6 O atoms beyond its formula for each interface. From interface 1 to 2, its planes of 8 cations have 14, 16, 16, 16, 16, 16, 16 and 14 O atoms before, between and after them. The learned potential PET-MAD annealed its faces from 2200 K, with springs that kept the electrode whole and the layers from mixing. r²SCAN took the lowest of 3 such stacks, tried 14 local disturbances on it (none of the last round lowered it by over 0.06 eV), and relaxed its atoms and period. It is one model, and a real interface has many structures.", "method": "XPS binding energies by ΔSCF in VASP 6.6.1, with plane waves to 420 eV and PAW potentials, in the meta-GGA r²SCAN, the meta-GGA LAK and the GGA PBEsol, each self-consistent. A binding energy is the total energy with one core electron taken from one atom, less the ground state's, with the atoms held. The valence electrons relax about the hole. The hole is spherical and has no spin, and the other core electrons are frozen, so there are no multiplets, spin–orbit splittings, satellites or widths. The structures were relaxed beforehand in our DFT code's r²SCAN. The runs have the one k-point (¼, ¼, 0), 0.2 eV of Gaussian smearing and no spin. The electron goes to the Fermi level, so the cell stays neutral. The hole's periodic images are removed by this study's own model of a Gaussian charge between grounded plates, with the oxide's calculated optical permittivity. The metal's electrons screen the hole, partly on its own atom, whose gain is counted in the bands within about 1 eV of the Fermi level. Holes are made only in the metal and within about 5.5 Å of it, since in so small a cell a further one and its images can pull the oxide's conduction band down to the Fermi level. The defect has the lowest form that a search found near its site, from starts that were built by rule or proposed by learned potentials. It's named as it was built, and its bonds show what it became. Only a few of the added and near atoms have a hole. Most near ones were picked for a bond to an added atom or for the largest change of their potential in our DFT code, so they aren't typical. The Fermi level sets its charge. Its own images are removed by that model too, with the static permittivity and a charge that is fitted to the far atoms' levels. The PAW files are N, O, Ti_sv and Zr_sv. Where mixing didn't settle, a run went on by direct minimisation, and any error from FEXCP is that first try's.", "known_errors": "Against measurements, this study's HSE06 values (r²SCAN's at metals) were off on average by 0.32 eV (28.4%) in 55 shifts of atoms at interfaces or defects (with the right sign in 50 of the 51 of 0.3 eV or more), 0.33 eV (12.1%) in 16 shifts between layers (with the right sign in 16 of the 16 of 0.3 eV or more) and 0.42 eV (42% of a typical shift of 1 eV) in 38 lines counted from another element's or from a metal's Fermi level. Our marks are 25% with nine right signs in ten for each of the first two groups, and 0.5 eV for the third. By those, the first misses. Without GeO₂'s values, whose miss led us to change Ge's PAW file, the first group was 0.29 eV (26.6%) off, and the first misses. 49 more measured values have no calculated one. A measured peak's assignment to a bonding is itself often inferred, and some were measured on another shell, as Ga's and Ge's 3d. As a test of the frozen core, HSE06's shifts between gas molecules were set against all-electron ΔSCF in PySCF: N 1s was, on average over 5 shifts, 0.07 eV (2%) off. The oxide's binding energies include this model's interface dipole, and are probably too high: against 18 measurements, such stacks' barriers for electrons in our DFT code's HSE06 were 0.8 eV off on average (25%) with oxidised interfaces and 1.3 eV (42%) with stoichiometric ones, mostly too low. In r²SCAN, in two stacks on Ru, a 4 × 4 mesh of k-points lowered the metal's line by 0.12 to 0.13 eV, which can be most of a metal atom's shift, and six of the oxide's by up to 0.06 eV (6% of a shift of 1 eV). In four stacks, twice the area moved eight of the oxide's lines by −0.07 to +0.12 eV. It raised most those whose hole draws part of an electron into the oxide, as happens where the barrier is low. ", "conventions": "A shift is positive where the binding energy is higher, and counts from a layer's mean line in the clean stack: N 1s from that of the electrode. A mean line is that of the layer's regular inner atoms, with their mean initial state and the mean screening of up to three of them. In the oxide they are those 3 to 5.5 Å from the metal, which screens them more than it would a thick film, and so unevenly that this zero is uncertain by a few tenths of an eV. A shift's initial-state part is that of the core's Kohn–Sham level in the ground state, and its final-state part is the rest, which comes from how the hole is screened. Each binding energy is calculated as a difference from the same line in a gas, and put on an absolute scale by the measured N 1s at 405.56 eV in NH₃ (as given in Huang, J. Chem. Theory Comput., 20, 7990, 2024). A shift uses no measured value. Bader charges are our DFT code's, in r²SCAN, without the hole. Atoms keep their numbers in the clean stack. A depth counts from the plane that divides two layers, which an interface's own atoms can lie on either side of. Added atoms follow the last. A change is an atom's binding energy with the defect, less its own in the clean stack. Places in Å count from the defect's centre, with z across the layers.", "mean_lines_of_the_clean_stack": [{"line": "N 1s", "layer": "electrode", "inner_atoms": 12, "of_which_a_hole_counts_in_the_mean": 1, "shift_eV": "the zero", "N 1s binding energy from the Fermi level, eV": {"r²SCAN": 397.18, "LAK": 397.12, "PBEsol": 397.4}, "standard_deviation_of_their_initial_state_shifts_in_PBEsol_eV": 0.03}], "the_same_atoms_in_the_clean_stack": [{"atom": "N59", "place": "4.3 Å into the electrode from the electrode's outer plane at interface 1", "bonds_angstrom": {"Ti44": 2.094, "Ti92": 2.094, "Ti64": 2.124, "Ti70": 2.124, "Ti71": 2.137, "Ti63": 2.142}, "bader_charge": -1.85, "N 1s shift, eV": {"r²SCAN": -0.02, "LAK": -0.02, "PBEsol": -0.02}, "parts_of_PBEsol's_shift_eV": {"initial_state": -0.02, "final_state": 0.0}, "N 1s binding energy from the Fermi level, eV": {"r²SCAN": 397.16, "LAK": 397.1, "PBEsol": 397.38}}, {"atom": "N58", "place": "4.3 Å into the electrode from the electrode's outer plane at interface 1", "bonds_angstrom": {"Ti43": 2.085, "Ti91": 2.092, "Ti57": 2.103, "Ti63": 2.11, "Ti70": 2.16, "Ti62": 2.165}, "bader_charge": -1.85, "N 1s shift, eV": {"r²SCAN": 0.04, "LAK": 0.04, "PBEsol": 0.04}, "parts_of_PBEsol's_shift_eV": {"initial_state": 0.03, "final_state": 0.01}, "N 1s binding energy from the Fermi level, eV": {"r²SCAN": 397.22, "LAK": 397.15, "PBEsol": 397.44}}], "with_the_defect": [{"place": "4.3 Å into the electrode from the electrode's outer plane at interface 1", "atoms_with_a_hole": [{"atom": "N59", "which": "2.2 Å from the defect's centre", "place": "4.3 Å into the electrode from the electrode's outer plane at interface 1", "bonds_angstrom": {"Ti70": 2.06, "Ti44": 2.067, "Ti92": 2.07, "Ti71": 2.095, "Ti64": 2.105}, "bader_charge": -1.71, "N 1s shift, eV": {"r²SCAN": -0.66, "LAK": -0.67, "PBEsol": -0.63}, "parts_of_PBEsol's_shift_eV": {"initial_state": -0.58, "final_state": -0.05}, "N 1s binding energy from the Fermi level, eV": {"r²SCAN": 396.52, "LAK": 396.45, "PBEsol": 396.77}, "change_eV": {"r²SCAN": -0.64, "LAK": -0.65, "PBEsol": -0.61}, "parts_of_PBEsol's_change_eV": {"initial_state": -0.56, "final_state": -0.05}}, {"atom": "N58", "which": "2.2 Å from the defect's centre", "place": "4.3 Å into the electrode from the electrode's outer plane at interface 2", "bonds_angstrom": {"Ti43": 2.046, "Ti91": 2.066, "Ti70": 2.081, "Ti57": 2.092, "Ti62": 2.123}, "bader_charge": -1.71, "N 1s shift, eV": {"r²SCAN": -0.58, "LAK": -0.6, "PBEsol": -0.56}, "parts_of_PBEsol's_shift_eV": {"initial_state": -0.51, "final_state": -0.05}, "N 1s binding energy from the Fermi level, eV": {"r²SCAN": 396.6, "LAK": 396.52, "PBEsol": 396.84}, "change_eV": {"r²SCAN": -0.62, "LAK": -0.63, "PBEsol": -0.6}, "parts_of_PBEsol's_change_eV": {"initial_state": -0.55, "final_state": -0.05}}], "near_atoms_angstrom": {"N58": [2.13, -0.44, -0.02], "N52": [-2.14, 0.48, 0.0], "N31": [0.01, -0.01, -2.2], "N79": [-0.01, 0.0, 2.22], "N59": [-0.3, -2.2, 0.0], "N51": [0.3, 2.23, 0.0], "Ti64": [-2.33, -1.63, 0.0], "Ti62": [2.32, 1.67, 0.01], "Ti37": [-1.98, 0.41, -2.04], "Ti91": [2.02, -0.41, 2.05], "Ti43": [2.02, -0.4, -2.06], "Ti85": [-2.02, 0.46, 2.06], "Ti36": [0.32, 2.06, -2.05], "Ti92": [-0.29, -2.07, 2.07], "Ti44": [-0.3, -2.08, -2.06], "Ti84": [0.28, 2.08, 2.06], "Ti70": [1.74, -2.49, -0.04]}, "PBEsol's initial-state changes of the near atoms' lines, with no hole, eV": {"N58 1s": -0.55, "N52 1s": -0.54, "N31 1s": -0.42, "N79 1s": -0.4, "N59 1s": -0.56, "N51 1s": -0.54, "Ti64 2p": 0.07, "Ti62 2p": 0.06, "Ti37 2p": -0.04, "Ti91 2p": -0.02, "Ti43 2p": -0.05, "Ti85 2p": -0.02, "Ti36 2p": -0.03, "Ti92 2p": 0.02, "Ti44 2p": -0.02, "Ti84 2p": 0.01, "Ti70 2p": 0.05}}], "agreement_of_the_functionals_on_the_changes": {"margin": 0.1, "all methods": {"on_each_atom's_sign": {"agree": 2, "disagree": 0}, "on_each_pair's_order": {"agree": 0, "disagree": 0, "too_close_to_tell": 1}}, "LAK against r²SCAN": {"on_each_atom's_sign": {"agree": 2, "disagree": 0}, "on_each_pair's_order": {"agree": 0, "disagree": 0, "too_close_to_tell": 1}, "mean_difference": -0.01, "mean_absolute_difference_as_percent_of_the_mean_size": 1.6, "mean_absolute_difference_in_changes_between_atoms_as_percent_of_their_mean_size": null}, "PBEsol against r²SCAN": {"on_each_atom's_sign": {"agree": 2, "disagree": 0}, "on_each_pair's_order": {"agree": 0, "disagree": 0, "too_close_to_tell": 1}, "mean_difference": 0.025, "mean_absolute_difference_as_percent_of_the_mean_size": 4.0, "mean_absolute_difference_in_changes_between_atoms_as_percent_of_their_mean_size": null}}, "median minutes for one hole on 32 CPUs, with each functional starting from the last one's orbitals": {"PBEsol": 11.0, "r²SCAN": 7.6, "LAK": 6.6}, "run_times": ["single points of the ground state in VASP, in PBEsol, then r²SCAN, then LAK, 2 runs (299 to 300 atoms): 1,680 to 2,150 s each on 32 vCPUs (AMD EPYC).", "single points with a core hole in VASP, in PBEsol, then r²SCAN, then LAK, 5 runs (299 to 300 atoms): 1,255 to 1,994 s each on 32 vCPUs (AMD EPYC)."]}